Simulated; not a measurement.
{"material": "amorphous SiO₂/largely crystalline HfO₂ with an oxide layer of 75% Ga and 25% Te", "family": "dipole layers between amorphous silica and largely crystalline hafnia", "design": {"dopant": "Te", "codopant": "Ga", "share": 75}, "added_cations_1e14_per_cm2": {"Ga": 5.44, "Te": 1.81}, "method": "Learned potentials made this structure. NEP89 quenched the two films, and PET-MAD relaxed them, and then, with every mass set to 25 u, melted the middle of the stack at 5000 K, held it at 3200 K for 4.5 ps, cooled it to 1400 K in 9 ps and then to 100 K, and relaxed it. r²SCAN at 500 eV (PAW, Γ point, dipole correction) then relaxed it for up to 12 steps, towards 0.12 eV/Å. Atoms tagged 0 stayed where the potentials put them, and those tagged 2 moved as one body. The undoped stacks' and crystalline oxides' values were calculated beforehand in the DFT code, with the same PAW files. A threshold shift is the vacuum step of a blank, which is the same stack with a layer of HfO₂, less this stack's.", "check_against_measurements": "This method missed its check: for six elements, differences between mean shifts were 0.32 V off, where 0.25 was allowed and predicting no change gives 0.44. That supports a large change's direction, and not its size. The other quantities are unchecked. No measured shift was compared for Ga. No measured shift was compared for Te.", "limits": "There is no silicon channel, gate metal or fixed charge, and the layer was put at the interface by hand. The potentials have no explicit long-range electrostatics. PET-MAD's energies favour large dipoles more than r²SCAN's do, so it probably exaggerates differences between layers. The slab's free faces can set its gap. The melt's height is fixed by an assumed volume for each oxide, which the added thickness mostly repeats.", "note": "This is one small glass. Its step scatters from glass to glass by 0.6 to 1.2 V, depending on the layer, so only the mean of many is a prediction. A state's shares are as the DFT code divides it among the atoms, and another division would give other shares.", "zero_of_the_shifts": "The blank only adds HfO₂ to HfO₂, which should shift nothing, yet its vacuum step lies 0.26 ± 0.05 V from that of the stack with no layer, for an unknown cause. So the zero of these shifts is unsure by about that much, and those from the blank were mostly more negative than the measured ones. This layer's mean shift is negative from the blank and positive from the stack with no layer, so the calculation doesn't show which way it moves a threshold.", "threshold_shift_of_all_cells_V": {"mean": -0.071, "standard_error": 0.067, "cells": 128, "mean_from_the_stack_with_no_layer": 0.193}, "r2SCAN": {"vacuum_step_hafnia_less_silica_eV": -1.012, "slab_gap_eV": 3.74, "highest_filled_state_shares": {"O": 0.95, "Si": 0.0, "Hf": 0.03, "Ga": 0.02, "Te": 0.0}, "lowest_empty_state_shares": {"O": 0.47, "Si": 0.03, "Hf": 0.03, "Ga": 0.11, "Te": 0.37}, "threshold_shift_V": -0.991, "largest_force_left_eV_per_angstrom": 0.06, "dopants": {"Ga": {"effective_coordination_number": 3.79, "oxygen_bond_angstrom": 1.847, "share_of_its_oxygens_on_Si": 0.41, "share_of_its_oxygens_on_Hf": 0.47}, "Te": {"effective_coordination_number": 3.58, "oxygen_bond_angstrom": 1.972, "share_of_its_oxygens_on_Si": 0.38, "share_of_its_oxygens_on_Hf": 0.5}}, "Si_O_Si_bridges": 43, "oxygens_on_one_Si": 10, "O_O_bonds": 0}, "structure_from_the_learned_potentials": {"cell_angstrom": [10.5, 10.5, 30.0], "elements": "O O Si O Si Si Si O O O O Si O O O O O O O Si O Si O Si O Si Si O O Si O Si O O O O O Si O O Si O Si Si O O Si O O O O Si Si O O O Si O Si O O O O O O O O Si O Si Si O Hf O O Hf O Hf O O Hf O Hf O O O O O Hf Hf O O Hf O O O O Hf O O Hf O O O O O O O Hf Hf O O O O Hf O Hf O Hf Hf O O Hf Hf Hf O O Hf O O Hf O Hf O O O O Hf O Hf O O O O O Ga O O O O Ga O O Ga O O Te O O O O Te Ga Ga Ga", "tags": "011100011011011010010101011011011011110001000101111110110001100010011101221111111222212112211211212112111122122121222221122211212222211122112121111111111111111111111", "positions_angstrom": [[1.367, 3.552, 9.387], [1.532, 5.165, 11.294], [6.84, 4.968, 9.838], [3.576, 4.221, 13.949], [2.68, 0.043, 7.592], [1.785, 3.06, 7.891], [7.221, 2.867, 6.276], [3.616, 9.382, 13.426], [8.73, 9.029, 11.153], [1.906, 1.447, 7.824], [6.518, 10.108, 11.91], [3.495, 7.981, 12.618], [5.672, 4.278, 8.979], [7.529, 7.68, 15.135], [4.366, 6.823, 13.411], [3.459, 10.0, 8.938], [0.681, 1.842, 16.561], [0.466, 3.497, 6.965], [2.461, 7.602, 8.917], [0.873, 5.944, 15.171], [6.526, 1.433, 5.874], [10.103, 10.259, 13.52], [8.234, 2.994, 7.628], [7.707, 10.247, 10.816], [9.153, 5.465, 6.898], [3.956, 5.706, 14.588], [7.361, 3.567, 14.26], [6.089, 9.77, 7.108], [4.744, 3.432, 11.767], [4.179, 0.153, 14.271], [8.081, 5.749, 9.216], [10.301, 8.706, 11.081], [10.195, 3.184, 11.269], [5.876, 3.805, 6.488], [8.334, 2.967, 13.144], [0.4, 9.427, 12.391], [6.508, 2.389, 14.94], [1.225, 3.614, 10.989], [10.291, 7.312, 8.211], [7.688, 7.738, 7.686], [4.943, 3.433, 7.799], [8.517, 1.215, 17.033], [8.811, 6.591, 8.019], [9.366, 3.856, 6.745], [3.839, 0.305, 6.444], [3.888, 8.296, 11.078], [5.399, 0.698, 6.841], [2.248, 2.793, 11.964], [10.352, 7.101, 11.339], [5.137, 5.757, 15.713], [2.018, 7.391, 12.648], [0.925, 6.287, 12.253], [6.028, 4.394, 11.887], [5.242, 8.067, 8.898], [5.969, 5.792, 11.005], [0.468, 5.552, 13.623], [3.756, 8.474, 9.47], [8.5, 3.417, 5.356], [6.584, 8.789, 8.276], [3.99, 1.555, 13.482], [8.508, 9.818, 13.842], [1.533, 9.385, 7.295], [3.312, 3.668, 7.589], [7.314, 9.8, 9.325], [5.788, 10.177, 14.576], [0.505, 9.265, 9.688], [5.182, 1.82, 8.031], [9.194, 2.185, 12.039], [7.253, 3.808, 10.931], [3.61, 3.0, 12.84], [1.046, 8.33, 8.474], [8.41, 1.198, 10.988], [8.438, 9.702, 23.11], [4.94, 0.638, 24.637], [4.89, 6.9, 20.914], [1.218, 0.19, 19.544], [1.703, 9.501, 21.031], [4.952, 5.518, 19.419], [8.27, 9.434, 20.929], [4.935, 9.485, 20.932], [10.283, 3.107, 20.286], [10.185, 5.57, 22.828], [1.433, 4.451, 23.114], [3.188, 0.314, 22.825], [3.186, 5.562, 22.819], [9.921, 1.216, 19.477], [10.188, 0.319, 22.817], [4.761, 1.778, 20.49], [1.652, 5.559, 19.092], [6.687, 7.038, 24.21], [1.435, 0.636, 24.638], [0.317, 10.151, 14.922], [5.114, 0.304, 19.16], [1.433, 3.078, 24.588], [3.364, 4.333, 18.947], [1.043, 3.57, 18.729], [4.932, 3.08, 24.592], [8.192, 5.437, 19.016], [3.185, 3.036, 22.632], [10.163, 5.873, 19.458], [6.562, 2.912, 20.538], [8.434, 5.89, 24.644], [3.321, 9.346, 18.865], [1.472, 4.321, 20.976], [1.618, 6.929, 20.652], [1.424, 1.762, 20.804], [10.186, 8.293, 22.631], [6.686, 8.291, 22.627], [6.634, 8.087, 20.496], [10.187, 7.04, 24.216], [4.937, 5.888, 24.633], [1.148, 7.282, 17.905], [10.188, 3.043, 22.63], [8.409, 3.953, 20.904], [3.187, 7.035, 24.207], [3.187, 8.288, 22.623], [10.188, 1.786, 24.212], [6.688, 0.319, 22.82], [6.688, 1.784, 24.215], [3.042, 2.896, 20.369], [7.087, 1.232, 19.656], [8.438, 0.637, 24.638], [1.436, 9.702, 23.109], [3.187, 1.785, 24.216], [10.152, 7.651, 20.627], [4.905, 4.218, 21.021], [8.436, 8.332, 24.583], [3.292, 8.107, 20.575], [4.936, 8.33, 24.581], [8.439, 3.078, 24.585], [4.936, 4.447, 23.113], [6.688, 5.566, 22.822], [8.437, 4.454, 23.115], [0.582, 4.799, 16.254], [6.596, 9.364, 18.873], [6.479, 6.708, 18.943], [1.439, 8.33, 24.582], [4.938, 9.701, 23.109], [2.902, 1.377, 18.678], [8.459, 10.297, 19.005], [1.439, 5.889, 24.639], [9.081, 3.651, 18.433], [6.682, 3.04, 22.634], [8.286, 6.834, 20.654], [6.378, 4.603, 13.431], [6.857, 1.479, 16.415], [10.241, 9.17, 19.399], [3.45, 6.848, 18.7], [10.121, 1.262, 12.983], [9.043, 9.328, 17.167], [10.062, 0.254, 16.436], [8.274, 6.323, 17.194], [0.106, 7.331, 15.44], [9.081, 7.743, 16.301], [2.532, 6.209, 15.263], [7.999, 4.532, 15.363], [6.855, 8.928, 13.518], [1.368, 10.027, 17.431], [6.466, 4.169, 18.968], [3.422, 0.289, 15.682], [5.457, 1.083, 17.41], [2.571, 8.314, 17.319], [10.426, 3.417, 17.213], [2.378, 1.114, 16.892], [6.975, 5.995, 15.79]]}, "structure_after_r2SCAN": {"cell_angstrom": [10.5, 10.5, 30.0], "elements": "O O Si O Si Si Si O O O O Si O O O O O O O Si O Si O Si O Si Si O O Si O Si O O O O O Si O O Si O Si Si O O Si O O O O Si Si O O O Si O Si O O O O O O O O Si O Si Si O Hf O O Hf O Hf O O Hf O Hf O O O O O Hf Hf O O Hf O O O O Hf O O Hf O O O O O O O Hf Hf O O O O Hf O Hf O Hf Hf O O Hf Hf Hf O O Hf O O Hf O Hf O O O O Hf O Hf O O O O O Ga O O O O Ga O O Ga O O Te O O O O Te Ga Ga Ga", "tags": "011100011011011010010101011011011011110001000101111110110001100010011101221111111222212112211211212112111122122121222221122211212222211122112121111111111111111111111", "positions_angstrom": [[1.367, 3.552, 9.387], [1.584, 5.236, 11.246], [6.842, 4.967, 9.837], [3.62, 4.267, 13.93], [2.68, 0.043, 7.592], [1.785, 3.06, 7.891], [7.221, 2.867, 6.276], [3.701, 9.426, 13.439], [8.732, 9.035, 11.152], [1.906, 1.447, 7.824], [6.56, 10.2, 11.914], [3.54, 8.03, 12.623], [5.672, 4.278, 8.979], [7.609, 7.804, 15.157], [4.405, 6.855, 13.378], [3.459, 10.0, 8.938], [0.736, 1.839, 16.692], [0.466, 3.497, 6.965], [2.461, 7.602, 8.917], [0.946, 5.952, 15.155], [6.526, 1.433, 5.874], [10.151, 10.355, 13.531], [8.234, 2.994, 7.628], [7.74, 10.279, 10.804], [9.153, 5.465, 6.898], [4.016, 5.748, 14.568], [7.383, 3.619, 14.267], [6.089, 9.77, 7.108], [4.724, 3.469, 11.716], [4.22, 0.233, 14.267], [8.081, 5.749, 9.216], [10.308, 8.738, 11.096], [10.183, 3.304, 11.303], [5.876, 3.805, 6.488], [8.277, 2.881, 13.156], [0.396, 9.487, 12.393], [6.524, 2.535, 15.081], [1.227, 3.684, 10.99], [10.291, 7.312, 8.211], [7.688, 7.738, 7.686], [4.943, 3.433, 7.799], [8.532, 1.196, 17.074], [8.811, 6.591, 8.019], [9.366, 3.856, 6.745], [3.839, 0.305, 6.444], [3.904, 8.342, 11.074], [5.399, 0.698, 6.841], [2.231, 2.86, 11.978], [10.385, 7.138, 11.353], [5.218, 5.819, 15.668], [2.049, 7.47, 12.646], [0.987, 6.338, 12.242], [6.026, 4.396, 11.87], [5.242, 8.067, 8.898], [5.983, 5.796, 10.993], [0.552, 5.577, 13.597], [3.756, 8.474, 9.47], [8.5, 3.417, 5.356], [6.584, 8.789, 8.276], [4.027, 1.608, 13.436], [8.533, 9.989, 13.824], [1.533, 9.385, 7.295], [3.312, 3.668, 7.589], [7.314, 9.8, 9.325], [5.842, 10.311, 14.579], [0.505, 9.265, 9.688], [5.182, 1.82, 8.031], [9.23, 2.226, 12.041], [7.252, 3.799, 10.918], [3.614, 3.052, 12.819], [1.046, 8.33, 8.474], [8.514, 1.203, 10.964], [8.551, 9.763, 23.195], [5.053, 0.699, 24.722], [4.999, 6.959, 21.014], [1.324, 0.254, 19.609], [1.849, 9.603, 21.104], [5.058, 5.576, 19.523], [8.409, 9.459, 21.007], [5.056, 9.546, 21.021], [10.384, 3.163, 20.348], [10.298, 5.631, 22.914], [1.546, 4.512, 23.199], [3.301, 0.375, 22.91], [3.299, 5.622, 22.904], [10.022, 1.282, 19.521], [10.301, 0.38, 22.902], [4.863, 1.85, 20.537], [1.746, 5.648, 19.19], [6.8, 7.098, 24.296], [1.548, 0.697, 24.723], [0.346, 10.213, 14.941], [5.239, 0.338, 19.257], [1.546, 3.139, 24.673], [3.462, 4.405, 19.053], [1.123, 3.676, 18.784], [5.045, 3.141, 24.677], [8.29, 5.498, 19.045], [3.298, 3.097, 22.717], [10.25, 5.984, 19.482], [6.675, 2.966, 20.621], [8.548, 5.951, 24.729], [3.467, 9.403, 18.944], [1.565, 4.387, 21.05], [1.699, 7.025, 20.734], [1.519, 1.83, 20.868], [10.299, 8.354, 22.716], [6.799, 8.352, 22.712], [6.745, 8.129, 20.586], [10.3, 7.101, 24.301], [5.05, 5.949, 24.718], [1.298, 7.309, 17.911], [10.301, 3.104, 22.715], [8.526, 3.995, 20.973], [3.301, 7.096, 24.292], [3.3, 8.348, 22.708], [10.301, 1.847, 24.297], [6.801, 0.38, 22.905], [6.801, 1.845, 24.3], [3.145, 2.957, 20.453], [7.188, 1.276, 19.737], [8.551, 0.697, 24.723], [1.55, 9.762, 23.194], [3.3, 1.846, 24.301], [10.215, 7.723, 20.714], [5.028, 4.273, 21.112], [8.549, 8.393, 24.669], [3.396, 8.175, 20.666], [5.049, 8.39, 24.666], [8.552, 3.139, 24.671], [5.049, 4.508, 23.198], [6.801, 5.627, 22.907], [8.55, 4.514, 23.201], [0.655, 4.756, 16.17], [6.726, 9.401, 18.962], [6.576, 6.769, 19.018], [1.552, 8.391, 24.667], [5.051, 9.762, 23.194], [2.96, 1.452, 18.736], [8.571, 10.346, 19.065], [1.552, 5.95, 24.724], [9.166, 3.717, 18.465], [6.795, 3.1, 22.72], [8.375, 6.864, 20.736], [6.371, 4.59, 13.407], [6.876, 1.483, 16.454], [10.363, 9.229, 19.477], [3.558, 6.922, 18.818], [10.224, 1.352, 12.97], [9.191, 9.344, 17.242], [10.108, 0.301, 16.47], [8.329, 6.366, 17.197], [0.167, 7.329, 15.442], [9.172, 7.784, 16.321], [2.597, 6.239, 15.246], [8.095, 4.668, 15.238], [6.911, 9.061, 13.535], [1.524, 10.02, 17.483], [6.57, 4.222, 19.06], [3.464, 0.403, 15.666], [5.506, 1.032, 17.459], [2.721, 8.368, 17.398], [10.531, 3.476, 17.268], [2.463, 1.142, 16.96], [7.054, 6.089, 15.754]]}, "run_times": ["melt and quench of 2 cells with the learned potential PET-MAD, 64 runs (165 atoms): 2,039 to 6,008 s each on 4 vCPUs (AMD EPYC, Intel Xeon).", "r²SCAN relaxation, 128 runs (165 atoms): 120 to 684 s each on 16 vCPUs (AMD EPYC, Intel Xeon).", "HSE06 single point, 4 runs (165 atoms): 611 to 783 s each on 16 vCPUs (AMD EPYC)."]}